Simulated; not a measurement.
{"formula": "Na2MnGeSe4", "space_group": "I-4", "property": "relaxed structure and formation energy", "method": {"name": "r²SCAN+rVV10", "program": "dft"}, "notes": ["A learned potential took the relaxation's first steps, and DFT finished it. No distortion of lower symmetry was looked for, except any that an order of spins or orbitals brings, so the crystal may be unstable against one.", "The hull is built from a list of measured and predicted phases of these elements, in the same method. Most of those were relaxed by a learned potential and then loosely by DFT, which in a few left the potential's cell as it was.", "In our tests the cohesive energies of 22 transition metals missed by 0.4 eV per atom on average, and a compound carries its elements' errors in proportion.", "A label such as Na1 counts that element's sites, in the structure's order.", "Our list of phases has no other structure of this formula, so none was compared.", "Its gap is called direct or indirect in the zone of the magnetic cell, which is twice as large as the crystal's primitive cell and folds its bands.", "Without a U, the gap in r²SCAN+rVV10 of a compound with moments on an open d shell can be several times too narrow.", "r²SCAN+rVV10 can choose the wrong magnetic order, or give one to a crystal that really has none."], "structure": {"cell": {"a": 6.834, "c": 8.992}, "sites": [["Na", "2a", 0, 0, 0], ["Na", "2c", 0, 0.5, 0.25], ["Mn", "2b", 0, 0, 0.5], ["Ge", "2d", 0, 0.5, 0.75], ["Se", "8g", 0.1916, 0.2743, 0.6147]], "relaxed_in": "r²SCAN+rVV10", "before_relaxation": {"source": "a calculated one from the Alexandria database", "space_group": "I-4", "cell": {"a": 6.713, "c": 9.971}, "sites": [["Na", "2a", 0, 0, 0], ["Na", "2c", 0, 0.5, 0.25], ["Mn", "2b", 0, 0, 0.5], ["Ge", "2d", 0, 0.5, 0.75], ["Se", "8g", 0.1913, 0.2671, 0.6208]]}}, "values": {"formation_energy_eV_per_atom": -0.873, "energy_above_hull_meV_per_atom": 28, "cohesive_energy_eV_per_atom": 3.45, "band_gap_eV": 1.51, "gap_is_direct": true, "least_direct_gap_eV": 1.51, "density_g_per_cm3": 3.87, "volume_Å3_per_atom": 26.25, "magnetic_order": "antiferromagnetic", "kind_of_order_is_decided_in_this_method": true, "net_moment_μB_per_formula_unit": 0.0, "dimensions_of_bonding": 3, "is_polar": false, "nearest_neighbours_Å": {"Ge–Se": 2.36, "Mn–Se": 2.51, "Na–Se": 2.81}, "neighbours": {"Na1": "4 Se at 2.81 Å [NaSe₄, with angles of 98 and 137°]", "Na2": "4 Se at 3.07 Å [NaSe₄, with angles of 99 and 133°]", "Mn": "4 Se at 2.51 Å [MnSe₄, with angles of 100 and 131°]", "Ge": "4 Se at 2.36 Å [GeSe₄ tetrahedron, angles 105 to 118°]", "Se": "1 Ge at 2.36 Å, 1 Mn at 2.51 Å and 2 Na at 2.81 and 3.07 Å"}, "lowest_mixture_of_other_formulas": [{"formula": "Na4Ge2Se5", "space_group": "P-1", "share_of_atoms": 0.688, "formation_energy_eV_per_atom": -0.953, "structure_is_from": "the Materials Project"}, {"formula": "MnSe2", "space_group": "P-3m1", "share_of_atoms": 0.188, "formation_energy_eV_per_atom": -0.685, "structure_is_by_analogy": true}, {"formula": "MnSe", "space_group": "P6_3/mmc", "share_of_atoms": 0.125, "formation_energy_eV_per_atom": -0.93, "structure_is_from": "the Materials Project"}], "energy_above_that_mixture_meV_per_atom": 28}, "notes_on_the_results": {"notes": ["Through its 4 Se, each Na shares corners with 4 Na (Na–Se–Na 88°), 4 Mn and 4 Ge. Through its 4 Se, Mn shares corners with 8 Na and 4 Ge. Through its 4 Se, Ge shares corners with 8 Na and 4 Mn.", "The formation energy is relative to bcc Na, antiferromagnetic δ-Mn (lower in r²SCAN+rVV10 than its usual form), diamond Ge and trigonal Se.", "The MnSe₂ in the mixture lies 50 meV per atom below a measured form, which is in space group Pa-3 (COD 1010097)."], "on_the_method": {"known_error": "On compounds with a large volume per atom in our tests, it missed measured formation enthalpies by 0.06 eV per atom and volumes by 1.7% on average. Its competing phases and elements may have used any of our builds. Put on one zero, their energies agreed within 0.13 meV per atom in nine of ten, but about one magnetic run in fifty ended in another state."}}, "run_times": {"relaxation_and_ground_state": ["The learned potential PET-OMat, first guess at the structure, which DFT may not use (8 atoms): 7 s on 4 vCPUs (AMD EPYC).", "r²SCAN+rVV10 single point, 5 runs (spin-polarised): from 6 s (8 atoms, 4×4×4 k-mesh, light settings) to 19 s (8 atoms, 192 k-points) on 4 vCPUs (AMD EPYC), summing to 56 s.", "r²SCAN+rVV10 single point, 6 runs (spin-polarised): from 9 s (16 atoms, 32 k-points, light settings) to 19 s (16 atoms, 96 k-points) on 16 vCPUs, summing to 78 s.", "r²SCAN+rVV10 relaxation, 4 runs (spin-polarised): from 5 s (8 atoms, 108 k-points, 2 steps) to 35 s (16 atoms, 36 k-points, 7 steps) on 16 vCPUs, summing to 62 s.", "r²SCAN+rVV10 single point with band energies, 2 runs (16 atoms, 96 k-points, spin-polarised): 9 s (bands at 6 k-points) and 18 s (bands at 39 k-points) on 16 vCPUs (AMD EPYC).", "Together these used 49 vCPU-minutes."]}}